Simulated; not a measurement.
{"series": "CH₃OH splitting across the bonds of amorphous GeSe₂", "what_changes": "the bond", "about": "These values are gathered from the members' own records, and the series may have further members that aren't given here. A pair of members is compared in the methods that have both. The methods disagree on it if two put it in opposite orders, each by more than any stated margin, and it's otherwise too close to tell if one is within that margin. Signs are counted likewise. A percentage is null where the mean size is within the margin. Agreement between methods doesn't show that they're right.", "quantities": [{"quantity": "the lowest top over the free gas, in eV", "methods_and_checks": ["Plane-wave PAW DFT in VASP 6.6.1, at Γ, in periodic amorphous cells with no surface, which a learned potential quenched or annealed and DFT relaxed. The learned potential PET-MAD searched the bonds, and r²SCAN+rVV10 repeated a few. The other methods are single points at its structures. A molecule H–Y splits across a bond M–X, to give M–Y and X–H. It reacts, with no second one to help it, and energies have no zero-point term. A top is a path's highest saddle, and its barrier counts from the lowest minimum found before it, inside the film. A lowest value is among the few bonds that DFT repeated, and a typical one is a mean over about three near the potential's median. Energies over the free gas include the strain of making room in a cell of fixed volume, which a surface would spare, and which can outweigh the bonds' own energies in a dense film or for a large molecule. At a metal, Y usually ends among several cations, of which M is only one and needn't be the nearest, so a film's different bonds can give much the same products. In a silicate X may have no second Si, so that the reaction there cuts no bridge between two Si. These reactions missed our thin check against measurements: the lowest energies of reaction were about 1.1 eV (530%) too low, the measured ones lay between our lowest and typical ones, and one of three orders was wrong. In small molecules all four functionals put such tops about 0.2 eV (15%) under CCSD(T)'s, so their agreement doesn't bound the error. A typical value is also unsure by about 0.2 eV (11 to 27%), from the choice of bonds. In films with a metal, a harder search moved values by up to 0.4 eV (about half their size), and a large molecule's typical ones by far more."], "members": [{"member": "Ge–Se", "note": "Of the 6 bonds studied, the molecule splits at another bond first at 1.", "r²SCAN+rVV10": 0.14, "r²SCAN": 0.49, "rev-vdW-DF2": 0.15, "PBE0-D3(BJ)": 0.21}, {"member": "Se–Se", "note": "The path's stretches weren't all joined by saddles' own descents, so it may have a further hump. The path's own end is only 0.15 eV under its top, so the way on to the products' lowest form may pass higher.", "r²SCAN+rVV10": 1.3, "r²SCAN": 1.68, "rev-vdW-DF2": 1.24, "PBE0-D3(BJ)": 1.44}], "agreement": {"margin": 0.1, "all methods": {"on_each_member's_sign": {"agree": 2, "disagree": 0}, "on_each_pair's_order": {"agree": 1, "disagree": 0}}, "r²SCAN against r²SCAN+rVV10": {"on_each_member's_sign": {"agree": 2, "disagree": 0}, "on_each_pair's_order": {"agree": 1, "disagree": 0}, "mean_difference": 0.365, "mean_absolute_difference_as_percent_of_the_mean_size": 50.7, "mean_absolute_difference_in_changes_between_members_as_percent_of_their_mean_size": 2.6}, "rev-vdW-DF2 against r²SCAN+rVV10": {"on_each_member's_sign": {"agree": 2, "disagree": 0}, "on_each_pair's_order": {"agree": 1, "disagree": 0}, "mean_difference": -0.025, "mean_absolute_difference_as_percent_of_the_mean_size": 4.9, "mean_absolute_difference_in_changes_between_members_as_percent_of_their_mean_size": 6.0}, "PBE0-D3(BJ) against r²SCAN+rVV10": {"on_each_member's_sign": {"agree": 2, "disagree": 0}, "on_each_pair's_order": {"agree": 1, "disagree": 0}, "mean_difference": 0.105, "mean_absolute_difference_as_percent_of_the_mean_size": 14.6, "mean_absolute_difference_in_changes_between_members_as_percent_of_their_mean_size": 6.0}}}, {"quantity": "the barrier at the bond with the lowest top, in eV", "methods_and_checks": ["Plane-wave PAW DFT in VASP 6.6.1, at Γ, in periodic amorphous cells with no surface, which a learned potential quenched or annealed and DFT relaxed. The learned potential PET-MAD searched the bonds, and r²SCAN+rVV10 repeated a few. The other methods are single points at its structures. A molecule H–Y splits across a bond M–X, to give M–Y and X–H. It reacts, with no second one to help it, and energies have no zero-point term. A top is a path's highest saddle, and its barrier counts from the lowest minimum found before it, inside the film. A lowest value is among the few bonds that DFT repeated, and a typical one is a mean over about three near the potential's median. Energies over the free gas include the strain of making room in a cell of fixed volume, which a surface would spare, and which can outweigh the bonds' own energies in a dense film or for a large molecule. At a metal, Y usually ends among several cations, of which M is only one and needn't be the nearest, so a film's different bonds can give much the same products. In a silicate X may have no second Si, so that the reaction there cuts no bridge between two Si. These reactions missed our thin check against measurements: the lowest energies of reaction were about 1.1 eV (530%) too low, the measured ones lay between our lowest and typical ones, and one of three orders was wrong. In small molecules all four functionals put such tops about 0.2 eV (15%) under CCSD(T)'s, so their agreement doesn't bound the error. A typical value is also unsure by about 0.2 eV (11 to 27%), from the choice of bonds. In films with a metal, a harder search moved values by up to 0.4 eV (about half their size), and a large molecule's typical ones by far more."], "members": [{"member": "Ge–Se", "note": "Of the 6 bonds studied, the molecule splits at another bond first at 1.", "r²SCAN+rVV10": 0.75, "r²SCAN": 0.77, "rev-vdW-DF2": 0.72, "PBE0-D3(BJ)": 0.8}, {"member": "Se–Se", "note": "The path's stretches weren't all joined by saddles' own descents, so it may have a further hump. The path's own end is only 0.15 eV under its top, so the way on to the products' lowest form may pass higher.", "r²SCAN+rVV10": 1.69, "r²SCAN": 1.7, "rev-vdW-DF2": 1.57, "PBE0-D3(BJ)": 1.76}], "agreement": {"margin": 0.1, "all methods": {"on_each_member's_sign": {"agree": 2, "disagree": 0}, "on_each_pair's_order": {"agree": 1, "disagree": 0}}, "r²SCAN against r²SCAN+rVV10": {"on_each_member's_sign": {"agree": 2, "disagree": 0}, "on_each_pair's_order": {"agree": 1, "disagree": 0}, "mean_difference": 0.015, "mean_absolute_difference_as_percent_of_the_mean_size": 1.2, "mean_absolute_difference_in_changes_between_members_as_percent_of_their_mean_size": 1.1}, "rev-vdW-DF2 against r²SCAN+rVV10": {"on_each_member's_sign": {"agree": 2, "disagree": 0}, "on_each_pair's_order": {"agree": 1, "disagree": 0}, "mean_difference": -0.075, "mean_absolute_difference_as_percent_of_the_mean_size": 6.1, "mean_absolute_difference_in_changes_between_members_as_percent_of_their_mean_size": 9.6}, "PBE0-D3(BJ) against r²SCAN+rVV10": {"on_each_member's_sign": {"agree": 2, "disagree": 0}, "on_each_pair's_order": {"agree": 1, "disagree": 0}, "mean_difference": 0.06, "mean_absolute_difference_as_percent_of_the_mean_size": 4.9, "mean_absolute_difference_in_changes_between_members_as_percent_of_their_mean_size": 2.1}}}, {"quantity": "the lowest energy of reaction, in eV", "methods_and_checks": ["Plane-wave PAW DFT in VASP 6.6.1, at Γ, in periodic amorphous cells with no surface, which a learned potential quenched or annealed and DFT relaxed. The learned potential PET-MAD searched the bonds, and r²SCAN+rVV10 repeated a few. The other methods are single points at its structures. A molecule H–Y splits across a bond M–X, to give M–Y and X–H. It reacts, with no second one to help it, and energies have no zero-point term. A top is a path's highest saddle, and its barrier counts from the lowest minimum found before it, inside the film. A lowest value is among the few bonds that DFT repeated, and a typical one is a mean over about three near the potential's median. Energies over the free gas include the strain of making room in a cell of fixed volume, which a surface would spare, and which can outweigh the bonds' own energies in a dense film or for a large molecule. At a metal, Y usually ends among several cations, of which M is only one and needn't be the nearest, so a film's different bonds can give much the same products. In a silicate X may have no second Si, so that the reaction there cuts no bridge between two Si. These reactions missed our thin check against measurements: the lowest energies of reaction were about 1.1 eV (530%) too low, the measured ones lay between our lowest and typical ones, and one of three orders was wrong. In small molecules all four functionals put such tops about 0.2 eV (15%) under CCSD(T)'s, so their agreement doesn't bound the error. A typical value is also unsure by about 0.2 eV (11 to 27%), from the choice of bonds. In films with a metal, a harder search moved values by up to 0.4 eV (about half their size), and a large molecule's typical ones by far more."], "members": [{"member": "Ge–Se", "r²SCAN+rVV10": -0.17, "r²SCAN": 0.17, "rev-vdW-DF2": -0.07, "PBE0-D3(BJ)": -0.14}, {"member": "Se–Se", "r²SCAN+rVV10": 0.68, "r²SCAN": 1.01, "rev-vdW-DF2": 0.68, "PBE0-D3(BJ)": 0.77}], "agreement": {"margin": 0.1, "all methods": {"on_each_member's_sign": {"agree": 1, "disagree": 1}, "on_each_pair's_order": {"agree": 1, "disagree": 0}}, "r²SCAN against r²SCAN+rVV10": {"on_each_member's_sign": {"agree": 1, "disagree": 1}, "on_each_pair's_order": {"agree": 1, "disagree": 0}, "mean_difference": 0.335, "mean_absolute_difference_as_percent_of_the_mean_size": 78.8, "mean_absolute_difference_in_changes_between_members_as_percent_of_their_mean_size": 1.2}, "rev-vdW-DF2 against r²SCAN+rVV10": {"on_each_member's_sign": {"agree": 1, "disagree": 0, "too_close_to_tell": 1}, "on_each_pair's_order": {"agree": 1, "disagree": 0}, "mean_difference": 0.05, "mean_absolute_difference_as_percent_of_the_mean_size": 11.8, "mean_absolute_difference_in_changes_between_members_as_percent_of_their_mean_size": 11.8}, "PBE0-D3(BJ) against r²SCAN+rVV10": {"on_each_member's_sign": {"agree": 2, "disagree": 0}, "on_each_pair's_order": {"agree": 1, "disagree": 0}, "mean_difference": 0.06, "mean_absolute_difference_as_percent_of_the_mean_size": 14.1, "mean_absolute_difference_in_changes_between_members_as_percent_of_their_mean_size": 7.1}}}, {"quantity": "a typical top over the free gas, in eV", "methods_and_checks": ["Plane-wave PAW DFT in VASP 6.6.1, at Γ, in periodic amorphous cells with no surface, which a learned potential quenched or annealed and DFT relaxed. The learned potential PET-MAD searched the bonds, and r²SCAN+rVV10 repeated a few. The other methods are single points at its structures. A molecule H–Y splits across a bond M–X, to give M–Y and X–H. It reacts, with no second one to help it, and energies have no zero-point term. A top is a path's highest saddle, and its barrier counts from the lowest minimum found before it, inside the film. A lowest value is among the few bonds that DFT repeated, and a typical one is a mean over about three near the potential's median. Energies over the free gas include the strain of making room in a cell of fixed volume, which a surface would spare, and which can outweigh the bonds' own energies in a dense film or for a large molecule. At a metal, Y usually ends among several cations, of which M is only one and needn't be the nearest, so a film's different bonds can give much the same products. In a silicate X may have no second Si, so that the reaction there cuts no bridge between two Si. These reactions missed our thin check against measurements: the lowest energies of reaction were about 1.1 eV (530%) too low, the measured ones lay between our lowest and typical ones, and one of three orders was wrong. In small molecules all four functionals put such tops about 0.2 eV (15%) under CCSD(T)'s, so their agreement doesn't bound the error. A typical value is also unsure by about 0.2 eV (11 to 27%), from the choice of bonds. In films with a metal, a harder search moved values by up to 0.4 eV (about half their size), and a large molecule's typical ones by far more."], "members": [{"member": "Ge–Se", "note": "It's over 3 bonds.", "r²SCAN+rVV10": 1.15, "r²SCAN": 1.53, "rev-vdW-DF2": 1.1, "PBE0-D3(BJ)": 1.24}, {"member": "Se–Se", "note": "It's over 3 bonds. A doubt at one of them: With the gas taken from the path's start, the film relaxes to a form 0.14 eV over its first, so energies over the bare film may be too high by as much, and the barrier off by as much.", "r²SCAN+rVV10": 1.96, "r²SCAN": 2.34, "rev-vdW-DF2": 1.74, "PBE0-D3(BJ)": 2.08}], "agreement": {"margin": 0.1, "all methods": {"on_each_member's_sign": {"agree": 2, "disagree": 0}, "on_each_pair's_order": {"agree": 1, "disagree": 0}}, "r²SCAN against r²SCAN+rVV10": {"on_each_member's_sign": {"agree": 2, "disagree": 0}, "on_each_pair's_order": {"agree": 1, "disagree": 0}, "mean_difference": 0.38, "mean_absolute_difference_as_percent_of_the_mean_size": 24.4, "mean_absolute_difference_in_changes_between_members_as_percent_of_their_mean_size": 0.0}, "rev-vdW-DF2 against r²SCAN+rVV10": {"on_each_member's_sign": {"agree": 2, "disagree": 0}, "on_each_pair's_order": {"agree": 1, "disagree": 0}, "mean_difference": -0.135, "mean_absolute_difference_as_percent_of_the_mean_size": 8.7, "mean_absolute_difference_in_changes_between_members_as_percent_of_their_mean_size": 21.0}, "PBE0-D3(BJ) against r²SCAN+rVV10": {"on_each_member's_sign": {"agree": 2, "disagree": 0}, "on_each_pair's_order": {"agree": 1, "disagree": 0}, "mean_difference": 0.105, "mean_absolute_difference_as_percent_of_the_mean_size": 6.8, "mean_absolute_difference_in_changes_between_members_as_percent_of_their_mean_size": 3.7}}}, {"quantity": "a typical barrier, in eV", "methods_and_checks": ["Plane-wave PAW DFT in VASP 6.6.1, at Γ, in periodic amorphous cells with no surface, which a learned potential quenched or annealed and DFT relaxed. The learned potential PET-MAD searched the bonds, and r²SCAN+rVV10 repeated a few. The other methods are single points at its structures. A molecule H–Y splits across a bond M–X, to give M–Y and X–H. It reacts, with no second one to help it, and energies have no zero-point term. A top is a path's highest saddle, and its barrier counts from the lowest minimum found before it, inside the film. A lowest value is among the few bonds that DFT repeated, and a typical one is a mean over about three near the potential's median. Energies over the free gas include the strain of making room in a cell of fixed volume, which a surface would spare, and which can outweigh the bonds' own energies in a dense film or for a large molecule. At a metal, Y usually ends among several cations, of which M is only one and needn't be the nearest, so a film's different bonds can give much the same products. In a silicate X may have no second Si, so that the reaction there cuts no bridge between two Si. These reactions missed our thin check against measurements: the lowest energies of reaction were about 1.1 eV (530%) too low, the measured ones lay between our lowest and typical ones, and one of three orders was wrong. In small molecules all four functionals put such tops about 0.2 eV (15%) under CCSD(T)'s, so their agreement doesn't bound the error. A typical value is also unsure by about 0.2 eV (11 to 27%), from the choice of bonds. In films with a metal, a harder search moved values by up to 0.4 eV (about half their size), and a large molecule's typical ones by far more."], "members": [{"member": "Ge–Se", "note": "It's over 3 bonds. A rearrangement of the film's own is taken out of it. ", "r²SCAN+rVV10": 1.49, "r²SCAN": 1.51, "rev-vdW-DF2": 1.39, "PBE0-D3(BJ)": 1.59}, {"member": "Se–Se", "note": "It's over 3 bonds. A doubt at one of them: With the gas taken from the path's start, the film relaxes to a form 0.14 eV over its first, so energies over the bare film may be too high by as much, and the barrier off by as much.", "r²SCAN+rVV10": 2.44, "r²SCAN": 2.48, "rev-vdW-DF2": 2.2, "PBE0-D3(BJ)": 2.58}], "agreement": {"margin": 0.1, "all methods": {"on_each_member's_sign": {"agree": 2, "disagree": 0}, "on_each_pair's_order": {"agree": 1, "disagree": 0}}, "r²SCAN against r²SCAN+rVV10": {"on_each_member's_sign": {"agree": 2, "disagree": 0}, "on_each_pair's_order": {"agree": 1, "disagree": 0}, "mean_difference": 0.03, "mean_absolute_difference_as_percent_of_the_mean_size": 1.5, "mean_absolute_difference_in_changes_between_members_as_percent_of_their_mean_size": 2.1}, "rev-vdW-DF2 against r²SCAN+rVV10": {"on_each_member's_sign": {"agree": 2, "disagree": 0}, "on_each_pair's_order": {"agree": 1, "disagree": 0}, "mean_difference": -0.17, "mean_absolute_difference_as_percent_of_the_mean_size": 8.7, "mean_absolute_difference_in_changes_between_members_as_percent_of_their_mean_size": 14.7}, "PBE0-D3(BJ) against r²SCAN+rVV10": {"on_each_member's_sign": {"agree": 2, "disagree": 0}, "on_each_pair's_order": {"agree": 1, "disagree": 0}, "mean_difference": 0.12, "mean_absolute_difference_as_percent_of_the_mean_size": 6.1, "mean_absolute_difference_in_changes_between_members_as_percent_of_their_mean_size": 4.2}}}, {"quantity": "a typical energy of reaction, in eV", "methods_and_checks": ["Plane-wave PAW DFT in VASP 6.6.1, at Γ, in periodic amorphous cells with no surface, which a learned potential quenched or annealed and DFT relaxed. The learned potential PET-MAD searched the bonds, and r²SCAN+rVV10 repeated a few. The other methods are single points at its structures. A molecule H–Y splits across a bond M–X, to give M–Y and X–H. It reacts, with no second one to help it, and energies have no zero-point term. A top is a path's highest saddle, and its barrier counts from the lowest minimum found before it, inside the film. A lowest value is among the few bonds that DFT repeated, and a typical one is a mean over about three near the potential's median. Energies over the free gas include the strain of making room in a cell of fixed volume, which a surface would spare, and which can outweigh the bonds' own energies in a dense film or for a large molecule. At a metal, Y usually ends among several cations, of which M is only one and needn't be the nearest, so a film's different bonds can give much the same products. In a silicate X may have no second Si, so that the reaction there cuts no bridge between two Si. These reactions missed our thin check against measurements: the lowest energies of reaction were about 1.1 eV (530%) too low, the measured ones lay between our lowest and typical ones, and one of three orders was wrong. In small molecules all four functionals put such tops about 0.2 eV (15%) under CCSD(T)'s, so their agreement doesn't bound the error. A typical value is also unsure by about 0.2 eV (11 to 27%), from the choice of bonds. In films with a metal, a harder search moved values by up to 0.4 eV (about half their size), and a large molecule's typical ones by far more."], "members": [{"member": "Ge–Se", "note": "It's over 3 bonds.", "r²SCAN+rVV10": 0.68, "r²SCAN": 1.06, "rev-vdW-DF2": 0.67, "PBE0-D3(BJ)": 0.73}, {"member": "Se–Se", "note": "It's over 3 bonds. A doubt at one of them: With the gas taken from the path's start, the film relaxes to a form 0.14 eV over its first, so energies over the bare film may be too high by as much, and the barrier off by as much.", "r²SCAN+rVV10": 1.11, "r²SCAN": 1.47, "rev-vdW-DF2": 1.01, "PBE0-D3(BJ)": 1.19}], "agreement": {"margin": 0.1, "all methods": {"on_each_member's_sign": {"agree": 2, "disagree": 0}, "on_each_pair's_order": {"agree": 1, "disagree": 0}}, "r²SCAN against r²SCAN+rVV10": {"on_each_member's_sign": {"agree": 2, "disagree": 0}, "on_each_pair's_order": {"agree": 1, "disagree": 0}, "mean_difference": 0.37, "mean_absolute_difference_as_percent_of_the_mean_size": 41.3, "mean_absolute_difference_in_changes_between_members_as_percent_of_their_mean_size": 4.7}, "rev-vdW-DF2 against r²SCAN+rVV10": {"on_each_member's_sign": {"agree": 2, "disagree": 0}, "on_each_pair's_order": {"agree": 1, "disagree": 0}, "mean_difference": -0.055, "mean_absolute_difference_as_percent_of_the_mean_size": 6.1, "mean_absolute_difference_in_changes_between_members_as_percent_of_their_mean_size": 20.9}, "PBE0-D3(BJ) against r²SCAN+rVV10": {"on_each_member's_sign": {"agree": 2, "disagree": 0}, "on_each_pair's_order": {"agree": 1, "disagree": 0}, "mean_difference": 0.065, "mean_absolute_difference_as_percent_of_the_mean_size": 7.3, "mean_absolute_difference_in_changes_between_members_as_percent_of_their_mean_size": 7.0}}}]}